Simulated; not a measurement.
{"formula": "Na3U3NpN8", "space_group": "R-3m", "property": "relaxed structure and formation energy", "method": {"name": "r²SCAN", "program": "dft", "known_error": "On compounds of Pa to Cm in our tests, with or without rVV10, it missed over 50 measured formation enthalpies by 0.07 to 0.08 eV per atom and 147 volumes by 2.2% on average."}, "notes": ["A learned potential took the relaxation's first steps, and DFT finished it. No distortion of lower symmetry was looked for, except any that an order of spins or orbitals brings, so the crystal may be unstable against one.", "The values with spin–orbit coupling rest on a further run, with no atom moved and the spins started along c. All the others leave it out. With Pa to Cm we haven't tested the coupling's effect on the formation energy against measurement, and it can differ much between functionals and between programs.", "The hull is built from a list of measured and predicted phases of these elements, in the same method. Most of those were relaxed by a learned potential and then loosely by DFT, which in a few left the potential's cell as it was.", "In our tests the cohesive energies of Th to Cm missed by up to 1 eV per atom.", "A label such as N1 counts that element's sites, in the structure's order.", "The formation energy is relative to bcc Na, α-U, α-Np and N₂ molecules.", "Our list of phases has no other structure of this formula, so none was compared.", "A partly filled 5f shell has several states in r²SCAN, and a calculation can end in one that is up to 0.1 eV per atom above the lowest, with another gap and another ranking of the magnetic orders. In our tests against measurement, r²SCAN bound U₂N₃ too strongly, by 0.12 to 0.15 eV per atom, though it had UN's formation energy right.", "The moments on uranium and neptunium are the spins alone, without the orbital moment, which opposes the spin and is usually as large or larger. The real moments on uranium and neptunium, and their order, may be quite different, or they may vanish.", "Uranium and neptunium have no stable isotopes, so this crystal is radioactive.", "Its two gaps alone don't show whether spin–orbit coupling has inverted the bands.", "With spin–orbit coupling a gap in r²SCAN is usually too narrow, unless the bands are inverted, so it needn't be nearer the real one than the gap without.", "r²SCAN can choose the wrong magnetic order, or give one to a crystal that really has none."], "structure": {"cell": {"a": 7.003, "c": 16.891}, "sites": [["Na", "9d", 0.5, 0, 0.5], ["U", "9e", 0.5, 0, 0], ["Np", "3a", 0, 0, 0], ["N", "6c", 0, 0, 0.2724], ["N", "18h", 0.1603, 0.8397, 0.0574]], "relaxed_in": "r²SCAN", "before_relaxation": {"source": "a calculated one from the Alexandria database", "space_group": "R-3m", "cell": {"a": 7.005, "c": 17.076}, "sites": [["Na", "9d", 0.5, 0, 0.5], ["U", "9e", 0.5, 0, 0], ["Np", "3a", 0, 0, 0], ["N", "6c", 0, 0, 0.2721], ["N", "18h", 0.1665, 0.8335, 0.0557]]}}, "values": {"formation_energy_eV_per_atom": -1.218, "energy_above_hull_meV_per_atom": 74, "cohesive_energy_eV_per_atom": 5.37, "band_gap_eV": 0.56, "gap_is_direct": false, "least_direct_gap_eV": 0.69, "density_g_per_cm3": 7.86, "volume_Å3_per_atom": 15.94, "magnetic_order": "ferrimagnetic", "kind_of_order_is_decided_in_this_method": true, "net_moment_μB_per_formula_unit": 0.0, "formation_energy_with_spin_orbit_eV_per_atom": -1.265, "band_gap_with_spin_orbit_eV": 0.36, "dimensions_of_bonding": 3, "is_polar": false, "nearest_neighbours_Å": {"Np–N": 2.17, "U–N": 2.27, "Na–N": 2.7}, "neighbours": {"Na": "6 N (2 at 2.70 and 4 at 2.71 Å) [NaN₆ octahedron, angles 77 to 103°]", "U": "6 N (2 at 2.27 and 4 at 2.28 Å), 4 Na at 3.47 Å, 4 U at 3.50 Å and 2 Np at 3.50 Å [UN₆ octahedron, angles 74 to 106°]", "Np": "6 N at 2.17 Å, 6 Na at 3.47 Å and 6 U at 3.50 Å [NpN₆ octahedron, angles 78 to 102°]", "N1": "3 U at 2.27 Å and 3 Na at 2.70 Å", "N2": "1 Np at 2.17 Å, 2 U at 2.28 Å and 2 Na at 2.71 Å"}, "shortest_distances_of_other_pairs_Å": {"Na–Na": 3.5}, "lowest_mixture_of_other_formulas": [{"formula": "NaUN2", "space_group": "R-3m", "share_of_atoms": 0.533, "formation_energy_eV_per_atom": -1.274, "structure_is_from": "Alexandria"}, {"formula": "NaNpN2", "space_group": "R-3m", "share_of_atoms": 0.267, "formation_energy_eV_per_atom": -1.127, "structure_is_from": "OQMD"}, {"formula": "UN2", "space_group": "Fm-3m", "share_of_atoms": 0.2, "formation_energy_eV_per_atom": -1.558, "structure_is_from": "the Materials Project"}], "energy_above_that_mixture_meV_per_atom": 74}, "notes_on_the_results": {"notes": ["Through its 6 N, Na shares edges with 4 Na, 4 U and 2 Np, and corners with 6 U. Through its 6 N, U shares edges with 4 Na, 4 U and 2 Np, and corners with 6 Na. Through its 6 N, Np shares edges with 6 Na and 6 U.", "The band gap runs from the top of the valence bands at the zone-boundary point k = (0, 0, 1.5) in the spin of the positive moments to the bottom of the conduction bands at the zone-boundary point k = (0.5, 0, 0.5) in the other. The least direct gap within one spin lies at the zone-boundary point k = (0, 0, 1.5). r²SCAN puts the filled 5f levels of uranium and neptunium too high and the empty ones too low, so the real gap may be much wider than r²SCAN's. Here k is in the reciprocal axes of the conventional cell."]}, "run_times": {"relaxation_and_ground_state": ["The learned potential PET-OMat, first guess at the structure, which DFT may not use (15 atoms): 11 s on 4 vCPUs (AMD EPYC).", "r²SCAN single point, 3 runs (15 atoms): from 14 s (6×6×6 k-mesh, light settings) to 29 s (50 k-points, spin-polarised) on 4 vCPUs (AMD EPYC), summing to 64 s.", "r²SCAN single point, 44 runs (spin-polarised): from 12 s (15 atoms, 6×6×6 k-mesh, light settings) to 15 min (30 atoms, 108 k-points, light settings) on 16 vCPUs, summing to 88 min.", "r²SCAN relaxation, 5 runs (spin-polarised): from 72 s (15 atoms, 196 k-points, 9 steps) to 11 min (15 atoms, 162 k-points, 26 steps) on 16 vCPUs, summing to 23 min.", "r²SCAN relaxation (30 atoms, 48 k-points, spin-polarised, 15 steps): 19 min on 32 vCPUs (AMD EPYC).", "r²SCAN relaxation, with its SCF unconverged (30 atoms, 48 k-points, spin-polarised): 2.2 min on 16 vCPUs (AMD EPYC).", "r²SCAN single point with band energies, 3 runs (15 atoms, spin-polarised): from 48 s (4×4×4 k-mesh, bands at 14 k-points) to 73 s (196 k-points, bands at 152 k-points) on 16 vCPUs (Intel Xeon), summing to 3.1 min.", "r²SCAN+SOC single point with band energies, 2 runs (15 atoms, 4×4×4 k-mesh): 3.2 min (bands at 14 k-points) and 4.2 min (with a search for the band edges over many further k-points) on 16 vCPUs.", "Together these used 43 vCPU-hours."]}}